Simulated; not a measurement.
{"formula": "KFe(SO4)2·H2O", "space_group": "P2_1/m", "property": "refractive index and optical absorption", "method": {"name": "r²SCAN+U by independent particles, moved to HSE06's gap, without excitons, local fields, phonons or spin–orbit coupling", "program": "dft", "known_error": "We have no test on magnets, and in our tests on 54 other crystals with direct gaps over 1.2 eV, it missed the refractive index measured below the gap by 3% on average."}, "notes": ["In a magnet one shift for all transitions is crude, and those within an ion's own shell, which colour many such crystals, are missing.", "The onsets share the error of HSE06's gap. In our tests on 44 magnetic insulators of 3d metals, HSE06 missed the measured gap, mostly an edge of absorption, by 0.7 eV on average, and was usually too wide.", "The remaining notes are on the crystal's structure and ground state.", "In our tests on oxides, the gap in r²SCAN with a U missed measured ones by 0.5 eV on average, and was about as often too wide as too narrow.", "r²SCAN+U can choose the wrong magnetic order, or give one to a crystal that really has none."], "values": {"refractive_index_at_long_wavelengths": 1.66, "electronic_permittivity": 2.77, "refractive_index_at_589_nm": 1.7, "refractive_index_at_589_nm_by_polarisation": {"at 10° from c": 1.65, "nearly perpendicular to the bc plane": 1.71, "along b": 1.73}, "birefringence_at_long_wavelengths": 0.061, "birefringence_at_589_nm": 0.079, "abbe_number": 22, "onset_of_direct_absorption_at_1_per_μm_eV": 3.7, "onset_above_band_gap_eV": 0.04, "onset_of_direct_absorption_at_10_per_μm_eV": 3.99, "direct_absorption_at_589_nm_per_μm": 0, "efficiency_of_an_ideal_solar_cell_0.5_μm_thick_by_direct_absorption_percent": 0.6}, "measured": ["Measured: refractive index 1.65 (krausite, at 589 nm, single listed value).", "Measured: refractive index 1.65 (krausite, at 589 nm, single value)."], "structure": {"cell": {"a": 7.928, "b": 5.149, "c": 9.082, "beta": 102.76}, "sites": [["K", "2e", 0.0758, 0.25, 0.2151], ["Fe", "2e", 0.5892, 0.25, 0.2255], ["H", "4f", 0.3279, 0.596, 0.5001], ["S", "2e", 0.163, 0.25, 0.6553], ["S", "2e", 0.6567, 0.25, 0.8819], ["O", "2e", 0.2402, 0.25, 0.5226], ["O", "2e", 0.5604, 0.25, 0.0042], ["O", "2e", 0.6096, 0.25, 0.4542], ["O", "2e", 0.8426, 0.25, 0.9362], ["O", "2e", 0.9757, 0.25, 0.6216], ["O", "4f", 0.226, 0.0164, 0.7519], ["O", "4f", 0.3973, 0.5158, 0.2142]], "relaxed_in": "r²SCAN+U (U = 2.5 eV on Fe)", "starting_structure": "a measured one from the Crystallography Open Database"}, "ground_state": {"method": "r²SCAN+U", "program": "dft", "energy_above_hull_meV_per_atom": 0, "magnetic_order": "antiferromagnetic"}, "notes_on_the_results": {"notes": ["Every transition is moved up by 1.11 eV, which makes the least direct gap 3.66 eV, as in HSE06. That is also its band gap.", "The transition across r²SCAN+U's least direct gap is forbidden or nearly so: its Kane energy 2|p|²/m is under 0.01 eV. No transition at that point up to 3.0 eV higher has a mean Kane energy of 1 eV.", "The polarisations' onsets lie close together: their spread, from where one reaches 1 per μm to where all do, is 0.06 eV.", "Up to 11 eV, the mean ε₂, smoothed, has peaks of 1.8 at 4.2 eV, 1.1 at 5.0 eV and 0.87 at 6.5 eV."]}, "run_times": {"this_property": ["HSE06 single point with band energies (60 atoms, 12 k-points, bands at 7 k-points, spin-polarised): 2.4 min on 32 vCPUs (AMD EPYC).", "r²SCAN+U single point with independent-particle optics, 2 runs (60 atoms, 60 k-points, spin-polarised): 1.9 min (1 k-point for the optics, 109 empty bands) and 97 min (182 empty bands) on 16 vCPUs (AMD EPYC).", "Together these used 28 vCPU-hours."]}}